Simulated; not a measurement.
{"formula": "TbRu4P12", "space_group": "Im-3", "property": "Mössbauer parameters", "of": {"nucleus": "99Ru"}, "method": {"name": "r²SCAN", "program": "our DFT code", "known_error": "In our tests its isomer shifts missed 11 measured ones by 0.06 mm/s on average, of a range of 1.9."}, "notes": ["The parameters are for atoms at rest. Velocities are for the γ ray of 89.4 keV. The coupling is eQVzz, for the excited level's tabulated quadrupole moment Q of +231 mb (Stone, IAEA, INDC(NDS)-0833, 2021).", "The isomer shift is against Ru metal, from the density at the nucleus by a straight line that is fitted to the measured shifts of 11 sites. Four of those are complex ions, which we calculated in salts of our own choice. We haven't compared this nucleus's calculated couplings with measured ones. Any hyperfine field from the 4f moments of Tb is left out.", "The remaining notes are on the crystal's structure and ground state.", "Tb is calculated as trivalent, with its 4f electrons held in the core, so their moment and levels are left out. Its PAW file is pslibrary's, regenerated with an added f projector that was set by agreement with VASP."], "structure": {"cell": {"a": 8.051}, "sites": [["Tb", "2a", 0, 0, 0], ["Ru", "8c", 0.25, 0.25, 0.25], ["P", "24g", 0, 0.1427, 0.357]], "relaxed_in": "r²SCAN", "starting_structure": "a calculated one from the Materials Project"}, "values": {"sites": {"Ru": {"isomer_shift_mm_per_s": -0.19, "quadrupole_coupling_mm_per_s": 0.68, "Vzz_1e21_V_per_m2": 8.73, "asymmetry": 0, "Vzz_axis": "along ⟨111⟩"}}}, "ground_state": {"method": "r²SCAN", "program": "our DFT code", "energy_above_hull_meV_per_atom": 42, "magnetic_order_without_4f_moments": "none"}, "notes_on_the_results": {"notes": ["By Löwdin's projections, Ru's d orbitals hold 7.48 electrons, and dxy + dx²−y² − (dxz + dyz)/2 − dz² is −0.02, with z along the axis of Vzz. These counts move charge from anions to cations, so they compare only between sites with like neighbours, and to about 0.03 electron. A positive imbalance makes Vzz more positive, but uneven p orbitals, which aren't counted, often outweigh it."]}, "run_times": {"this_property": ["Our DFT code, r²SCAN single point with electric field gradients (17 atoms, 9×9×9 k-mesh): 9 s on 16 vCPUs (AMD EPYC).", "Our DFT code, r²SCAN single point with electric field gradients (17 atoms, 7×7×7 k-mesh): 12 s on 4 vCPUs (AMD EPYC).", "Our DFT code, r²SCAN single point (17 atoms, 7×7×7 k-mesh): 22 s on 4 vCPUs (AMD EPYC).", "Together these used 4.7 vCPU-minutes."]}}